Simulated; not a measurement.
{"formula": "TaNbMo3", "space_group": "C2/m", "property": "optical response and colour of a metal", "method": {"name": "r²SCAN", "program": "dft", "known_error": "In our tests on 21 metals, its reflectance near 633 nm missed the measured one by 4 percentage points in the median, but by 19 to 28 in copper, TiN and AuAl₂, and in an earlier test by 38 in VN."}, "notes": ["The spectrum is that of independent particles, without local fields or spin–orbit coupling. The free electrons' damping isn't calculated, but taken as 0.1 eV. The transitions between bands are smeared by 0.1 eV, and their lifetimes, which would smooth peaks and dips, are left out.", "A reflectance is a flat surface's at normal incidence, and the colour is that of its mirror reflection in daylight. They and ε are means over polarisations. The film is free-standing and has that mean ε, and the sunlight is AM1.5G. The sphere is far smaller than the wavelength, and a value for a range is a mean over photon energy.", "The lowest plasmon is taken as the first energy at which ε₁ rises through zero with an ε₂ under 2, or under 5 if that zero is sharp. The strongest peak of energy loss can lie far higher. Over 8 eV ε₁ often grazes zero, so the plasmon can be many eV wide, and another zero could have counted. Its energy hasn't been tested against measurement."], "values": {"unscreened_plasma_energy_of_free_electrons_eV": 6.66, "least_unscreened_plasma_energy_over_polarisations_eV": 6.18, "polarisation_of_plasmon_and_onset": "in the direction in which the crystal conducts best", "lowest_plasmon_eV": 10.99, "interband_onset_eV": null, "reflectance_percent": {"450 nm": 62, "550 nm": 59, "633 nm": 61, "650 nm": 62}, "permittivity_at_633_nm": {"ε1": -3.8, "ε2": 27}, "interband_ε2": {"0.5 eV": 86, "0.75 eV": 47, "1 eV": 39, "1.25 eV": 37, "1.5 eV": 32, "2 eV": 27, "3 eV": 20, "5 eV": 21}, "plasmonic_quality_−ε1/ε2_at_633_nm": 0.14, "colour_CIELAB": {"L*": 82, "a*": 1, "b*": -2, "C*": 2}, "sunlight_absorbed_by_an_opaque_piece_percent": 32, "daylight_through_a_10_nm_film_percent": 15, "width_of_hyperbolic_range_eV": 0.0, "absorption_of_a_small_sphere_in_water_um2_per_um3": {"400 to 700 nm": 10, "700 to 1350 nm": 3.7}, "mean_interband_ε2_from_800_to_2500_nm": 44}, "structure": {"cell": {"a": 9.577, "b": 4.54, "c": 7.863, "beta": 105.91}, "sites": [["Ta", "4i", 0.0532, 0, 0.3502], ["Nb", "4i", 0.4467, 0, 0.1479], ["Mo", "4i", 0.149, 0, 0.0486], ["Mo", "4i", 0.2502, 0, 0.7484], ["Mo", "4i", 0.3515, 0, 0.4494]], "relaxed_in": "r²SCAN", "starting_structure": "a calculated one from the Alexandria database"}, "ground_state": {"method": "r²SCAN", "program": "dft", "energy_above_hull_meV_per_atom": 59, "magnetic_order": "none"}, "notes_on_the_results": {"notes": ["The free electrons' plasma energy is 6.66 eV (6.9 at 4° from c, 6.9 along b and 6.2 nearly perpendicular to the bc plane). The plasmon is given for light polarised in the direction in which the crystal conducts best. That polarisation's ε₁ first rises through zero at 4.23 eV, but with an ε₂ of 17 that is too damped to count as a plasmon. The lowest zero that is sharp, or has little loss, is the plasmon at 10.99 eV.", "Up to 8 eV, the mean ε₂ of the transitions between bands has a local peak of 21 at 4.8 eV. For light polarised in the direction in which the crystal conducts best, the ε₂ of the transitions between bands is already over 1 at 0.3 eV, the lowest energy that is looked at, so no onset is given. A clear window, in which it stays under 1 just above the plasmon, is looked for only where the plasmon lies under 5 eV.", "The absorption of a small sphere of it in water has no strong, clear peak between 0.5 and 5 eV, but rises to 24 μm² per μm³ by 5 eV. The sphere's plasmon needs ε₁ near −3.5 and a small ε₂.", "From 3.61 eV to 4.55 eV, ε₁ is negative for one polarisation and positive for another. But to count as hyperbolic it has to be larger in size than ε₂ in both, and no such range is 0.05 eV wide. Within that stretch it comes nearest at 3.69 eV, where ε is −0.96 + 16i along c and 1.1 + 17i perpendicular to the bc plane."]}, "run_times": {"this_property": ["r²SCAN single point with independent-particle optics (10 atoms, 400 k-points, 200-point k-mesh for the optics, 170 bands, k·p interpolation between the k-points): 58 s on 16 vCPUs (AMD EPYC)."]}}